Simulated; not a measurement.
{"formula": "RaPt2O6", "space_group": "P-31m", "property": "electric field gradients and quadrupole couplings", "method": {"name": "r²SCAN", "program": "dft", "known_error": "In our tests on 74 crystals, none a known magnet or with a U, 83 quadrupole couplings lay typically 10% from the measured ones, but small ones can be far off, and in four salts with nearly degenerate d orbitals Fe's Mössbauer splittings were mostly 1.6 to 3 times too large."}, "notes": ["The gradients are for atoms at rest. Vzz is the tensor's principal value of largest size. A coupling is the size of eQVzz/h, for the isotope's tabulated quadrupole moment Q (Stone, IAEA, INDC(NDS)-0833, 2021).", "Spin–orbit coupling is left out, which can move the gradients at and beside Pt. In our tests it moved some heavy elements' by next to nothing, and Bi's in Bi₂Se₃ by over half.", "We haven't compared a gradient at Ra with measurement, so the known error doesn't cover it.", "The gradients are those of the magnetic state, whose order, uneven filling of the orbitals or slight distortion can give a site a gradient or an asymmetry that the structure's symmetry forbids. Where it makes a site's atoms differ, the largest is given. An NQR line leaves out the hyperfine field of that order, which would split it.", "The remaining notes are on the crystal's structure and ground state.", "Nearly all the compounds of Ra from which the hull is built are copies of like elements' compounds, so a missing competing phase is likelier than usual.", "Without a U, r²SCAN can turn an insulating oxide or halide with moments into a metal.", "The magnetic orders were compared without spin–orbit coupling, which is strong on Pt, and can change which is lowest.", "r²SCAN can give a metal moments that are too large, or that the real one lacks, and can choose the wrong order."], "caution": "Some of these results are doubtful; see the notes after them.", "values": {"sites": {"Ra": {"Vzz_1e21_V_per_m2": -24.2, "asymmetry": 0.0}, "Pt": {"Vzz_1e21_V_per_m2": null}, "O": {"Vzz_1e21_V_per_m2": -10.5, "asymmetry": 0.66, "Vzz_axis": "at 86° to its shortest bond (to Pt)", "isotope": "17O", "quadrupole_coupling_size_MHz": 6.48, "highest_NQR_line_MHz": 1.81}}}, "structure": {"cell": {"a": 5.286, "c": 5.905}, "sites": [["Ra", "1a", 0, 0, 0], ["Pt", "2d", "1/3", "2/3", 0.5], ["O", "6k", 0.3798, 0, 0.3158]], "relaxed_in": "r²SCAN", "starting_structure": "a guess, made by putting other elements into another crystal's structure, with its cell estimated from like compounds, by learned potentials and a fit to DFT's volumes"}, "ground_state": {"method": "r²SCAN", "program": "dft", "energy_above_hull_meV_per_atom": 18, "magnetic_order": "antiferromagnetic"}, "notes_on_the_results": {"notes": ["In 10²¹ V/m², Vzz comes out as −9.19 (asymmetry 0.00) at Pt. That isn't given as a value, since it's what is left of large parts that cancel, on which our codes have disagreed.", "By Löwdin's projections, O's p orbital along the axis of Vzz holds 1.77 electrons, and the two across it 1.54 each on average. These counts move charge from anions to cations, so they compare only between sites with like neighbours, and to about 0.03 electron. In our tests such counts followed large changes of a gradient, but not always those of about 10%.", "At Ra, a coarser mesh of k-points may change the gradient by up to a quarter, or by 0.04 × 10²¹ V/m² where it is small.", "The remaining notes are on the crystal's structure and ground state.", "Spin–orbit coupling takes the ground state's density of states at the Fermi level from 0.09 to 0.41 per eV per atom."]}, "run_times": {"this_property": ["r²SCAN single point with electric field gradients, 2 runs (18 atoms, spin-polarised): 33 s (384 k-points) and 79 s (726 k-points) on 16 vCPUs (Intel Xeon).", "r²SCAN single point (18 atoms, 384 k-points, spin-polarised): 47 s on 16 vCPUs (Intel Xeon).", "Together these used 42 vCPU-minutes."]}}